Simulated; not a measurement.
{"material": "amorphous Hf₀.₆Mg₀.₄O₁.₆ on GaN", "family": "amorphous insulators on GaN and silicon carbide", "design": {"channel": "GaN", "host": "Hf", "guest": "Mg", "share": 0.4, "nitrogen": 0}, "what": "one cell of amorphous Hf₀.₆Mg₀.₄O₁.₆", "formula": "Hf24Mg16O64", "method": "Quenched from the melt with the learned potential PET-MAD, which also gave the vibrations, and relaxed with its cell in r²SCAN (our DFT code). The gap with vibrations is from one snapshot, so its difference from the gap at rest is noisy. A gap is at Γ. It passes over one filled level for every 20 anions, and up to as many empty ones that are spread over fewer than ten atoms. The optical permittivity is from r²SCAN in VASP.", "check_against_measurements": {"summary": "Barriers for holes were compared with 18 photoemission values from three groups, mostly of simple oxides on GaN. A change of insulator within one group's values was 0.63 eV off, against 1.03 eV for predicting no change, but among the metal oxides alone it was hardly better than predicting no change. Barriers for electrons failed the same check (1.6 eV off, no better than no change), and oxynitrides, the interface's own dipole and the other properties are unchecked.", "properties": {"barrier for holes": {"bar": "missed, with an error in a change of 0.63 eV, where 0.5 was allowed and predicting no change gives 1.03", "least_change_taken_as_resolved": "0.65 eV"}}, "failed": {"barrier for electrons": "an error in a change of 1.63 eV, against a bar of 0.50 and 1.60 for predicting no change"}}, "known_limit": "Against 12 measured cases on GaN and SiC, ten of this method's conduction edges were within about 0.8 eV, as often high as low. MgO's was about 3 eV too low, and that of an oxide of Al and Ti 1.5 eV too high. So a change in the barrier for electrons between insulators was no better than predicting none.", "caveats": ["By our own rule, a cell is partly crystallised if its cations' strongest Bragg peak is over half a perfect crystal's. Glassy ones have 0.15 to 0.4 of it, and some lie between.", "The hybrid's gaps of these glasses can miss those of real films by about 2 eV either way. Silica's is 9.9 eV against a measured 8.9 (Afanas'ev and Stesmans, 2000), and MgO's barriers on GaN are 2.3 eV for holes and 0.1 for electrons, against a measured 1.2 and 2.8 (Supardan and colleagues, 2019)."], "quench_ps": 13.8, "partly_crystallised": false, "density_g_cm3": 6.86, "optical_permittivity_zz": 3.514, "gap_ev": {"r2scan": 4.527, "hse06": 5.494, "dielectric_dependent_pbe0": 6.556, "dielectric_dependent_pbe0_with_vibrations": 6.189}, "cations": {"Hf": {"anions_around": 6.083, "median_bond_angstrom": 2.093}, "Mg": {"anions_around": 4.688, "median_bond_angstrom": 2.019}}, "largest_force_left_ev_angstrom": 0.021, "structure_from_learned_potential": {"lattice_angstrom": [[11.142, 0.0, 0.0], [0.0, 11.142, 0.0], [0.0, 0.0, 11.142]], "sites_fractional": [["Hf", 0.4947, 0.0724, 0.0846], ["O", 0.4197, 0.9213, 0.2258], ["O", 0.0634, 0.1968, 0.4491], ["Hf", 0.9015, 0.7385, 0.8937], ["Mg", 0.6088, 0.4696, 0.8179], ["O", 0.1831, 0.8812, 0.0936], ["O", 0.9074, 0.5535, 0.8999], ["Mg", 0.717, 0.8906, 0.9958], ["O", 0.6721, 0.1143, 0.7104], ["O", 0.3047, 0.7174, 0.6886], ["O", 0.2817, 0.9498, 0.8078], ["Mg", 0.4291, 0.2905, 0.9215], ["O", 0.9859, 0.3705, 0.334], ["O", 0.5559, 0.1308, 0.2625], ["Mg", 0.1602, 0.8963, 0.9205], ["Hf", 0.9281, 0.0759, 0.941], ["Mg", 0.0668, 0.8474, 0.3983], ["O", 0.1784, 0.448, 0.4605], ["Hf", 0.9973, 0.1936, 0.2672], ["Hf", 0.4088, 0.7596, 0.3502], ["O", 0.9307, 0.0002, 0.7002], ["Hf", 0.2313, 0.5933, 0.5603], ["Hf", 0.7313, 0.8197, 0.4123], ["O", 0.2624, 0.2597, 0.8922], ["O", 0.4283, 0.4711, 0.9503], ["O", 0.4093, 0.8802, 0.4787], ["O", 0.8053, 0.2251, 0.2276], ["Mg", 0.5241, 0.2998, 0.225], ["O", 0.1098, 0.723, 0.5364], ["O", 0.1924, 0.5271, 0.9198], ["O", 0.6339, 0.9702, 0.4289], ["O", 0.3067, 0.095, 0.3747], ["Hf", 0.0068, 0.8439, 0.6444], ["Hf", 0.8299, 0.1283, 0.6342], ["O", 0.1544, 0.9529, 0.5672], ["Mg", 0.5046, 0.0874, 0.7132], ["O", 0.5458, 0.307, 0.7942], ["O", 0.6814, 0.726, 0.5635], ["Mg", 0.4508, 0.7868, 0.0909], ["Hf", 0.0273, 0.3608, 0.5249], ["O", 0.0154, 0.731, 0.2704], ["Hf", 0.3331, 0.8879, 0.6439], ["Hf", 0.4492, 0.5179, 0.1183], ["Mg", 0.7586, 0.3576, 0.1131], ["Mg", 0.2097, 0.3948, 0.2839], ["O", 0.9793, 0.1552, 0.0862], ["Hf", 0.0409, 0.5128, 0.0158], ["O", 0.0361, 0.4535, 0.6947], ["O", 0.5521, 0.2474, 0.0534], ["Mg", 0.9187, 0.8426, 0.16], ["Hf", 0.9547, 0.55, 0.3056], ["Hf", 0.1686, 0.7179, 0.1687], ["Hf", 0.6661, 0.2018, 0.8823], ["O", 0.1522, 0.2502, 0.2008], ["O", 0.0526, 0.8109, 0.815], ["O", 0.8616, 0.5048, 0.1557], ["O", 0.5449, 0.9111, 0.0218], ["O", 0.8517, 0.2019, 0.8246], ["O", 0.915, 0.906, 0.9938], ["O", 0.3555, 0.7571, 0.9432], ["O", 0.9324, 0.5216, 0.487], ["O", 0.3184, 0.0964, 0.0924], ["O", 0.7335, 0.0712, 0.9922], ["O", 0.4869, 0.098, 0.8942], ["O", 0.8844, 0.2999, 0.6258], ["O", 0.8993, 0.8422, 0.4882], ["O", 0.3782, 0.3944, 0.2272], ["Mg", 0.4363, 0.9132, 0.8818], ["O", 0.0303, 0.3529, 0.9181], ["O", 0.7408, 0.8009, 0.8475], ["Mg", 0.6172, 0.7675, 0.728], ["Mg", 0.4694, 0.0179, 0.3801], ["O", 0.3507, 0.0901, 0.6325], ["O", 0.7974, 0.9258, 0.2609], ["O", 0.7534, 0.4905, 0.709], ["O", 0.1604, 0.2439, 0.6592], ["O", 0.1171, 0.5285, 0.1917], ["O", 0.0659, 0.0121, 0.2899], ["O", 0.7406, 0.3696, 0.9311], ["O", 0.8997, 0.7032, 0.7007], ["O", 0.7934, 0.7392, 0.0818], ["O", 0.3492, 0.6633, 0.1848], ["Hf", 0.7312, 0.0832, 0.3129], ["Hf", 0.7029, 0.6282, 0.1846], ["O", 0.0427, 0.6943, 0.0336], ["O", 0.2923, 0.4891, 0.7038], ["O", 0.5619, 0.6525, 0.077], ["O", 0.4992, 0.9004, 0.7181], ["Hf", 0.1758, 0.3849, 0.7919], ["O", 0.3596, 0.6242, 0.4478], ["Hf", 0.239, 0.9977, 0.2277], ["Hf", 0.2069, 0.1182, 0.5217], ["Mg", 0.2322, 0.1171, 0.7896], ["Hf", 0.8118, 0.6051, 0.59], ["O", 0.6156, 0.4531, 0.1859], ["O", 0.5882, 0.7354, 0.3038], ["O", 0.8245, 0.1223, 0.4552], ["O", 0.2277, 0.8228, 0.3147], ["Hf", 0.8837, 0.3889, 0.7999], ["O", 0.1034, 0.0718, 0.9038], ["O", 0.7971, 0.647, 0.3455], ["Mg", 0.1596, 0.1948, 0.0295], ["Hf", 0.3622, 0.6154, 0.8356], ["O", 0.5297, 0.6226, 0.7832]]}, "structure_after_r2scan": {"lattice_angstrom": [[11.113, 0.12, 0.22], [0.12, 11.218, 0.053], [0.22, 0.053, 11.067]], "sites_fractional": [["Hf", 0.4957, 0.0693, 0.0809], ["O", 0.4221, 0.9201, 0.223], ["O", 0.0651, 0.2003, 0.4581], ["Hf", 0.9007, 0.7373, 0.8884], ["Mg", 0.6065, 0.4779, 0.8295], ["O", 0.1613, 0.8894, 0.0968], ["O", 0.905, 0.555, 0.9013], ["Mg", 0.7171, 0.8924, 0.9928], ["O", 0.672, 0.1208, 0.7044], ["O", 0.2956, 0.7171, 0.6949], ["O", 0.2744, 0.9493, 0.8135], ["Mg", 0.4233, 0.2948, 0.9233], ["O", 0.9849, 0.3718, 0.3391], ["O", 0.5589, 0.124, 0.2575], ["Mg", 0.138, 0.9059, 0.9205], ["Hf", 0.9195, 0.0842, 0.9529], ["Mg", 0.0645, 0.8435, 0.3886], ["O", 0.181, 0.4537, 0.4573], ["Hf", 0.9943, 0.1941, 0.2809], ["Hf", 0.4086, 0.7579, 0.3495], ["O", 0.9292, 0.0027, 0.6814], ["Hf", 0.2343, 0.5932, 0.5611], ["Hf", 0.7341, 0.8177, 0.4095], ["O", 0.2601, 0.2592, 0.8924], ["O", 0.4245, 0.473, 0.9561], ["O", 0.4078, 0.8774, 0.4782], ["O", 0.8025, 0.2292, 0.2311], ["Mg", 0.5312, 0.2945, 0.2248], ["O", 0.1168, 0.7269, 0.5295], ["O", 0.19, 0.5249, 0.9178], ["O", 0.6373, 0.9712, 0.4294], ["O", 0.3088, 0.0931, 0.3719], ["Hf", 0.007, 0.845, 0.638], ["Hf", 0.832, 0.1353, 0.626], ["O", 0.1596, 0.9537, 0.5755], ["Mg", 0.5088, 0.0725, 0.7094], ["O", 0.5491, 0.3187, 0.7996], ["O", 0.6814, 0.728, 0.5647], ["Mg", 0.4609, 0.7787, 0.0902], ["Hf", 0.0325, 0.3657, 0.5282], ["O", 0.0208, 0.7286, 0.2639], ["Hf", 0.3286, 0.885, 0.6471], ["Hf", 0.4555, 0.513, 0.1225], ["Mg", 0.7689, 0.3605, 0.1162], ["Mg", 0.2117, 0.3912, 0.2803], ["O", 0.9784, 0.1459, 0.1003], ["Hf", 0.0352, 0.5144, 0.0182], ["O", 0.0362, 0.4547, 0.6978], ["O", 0.541, 0.2469, 0.0508], ["Mg", 0.9264, 0.8345, 0.1479], ["Hf", 0.9605, 0.5522, 0.3063], ["Hf", 0.1773, 0.7192, 0.1546], ["Hf", 0.6601, 0.2055, 0.8799], ["O", 0.1499, 0.247, 0.2036], ["O", 0.0509, 0.8133, 0.8074], ["O", 0.8715, 0.5046, 0.154], ["O", 0.5426, 0.9067, 0.0135], ["O", 0.8491, 0.2016, 0.8256], ["O", 0.9132, 0.9101, 0.9847], ["O", 0.3417, 0.7507, 0.9606], ["O", 0.9389, 0.529, 0.4892], ["O", 0.3163, 0.0891, 0.0865], ["O", 0.7224, 0.0736, 0.0013], ["O", 0.4883, 0.0985, 0.8894], ["O", 0.8836, 0.3064, 0.6265], ["O", 0.8983, 0.8352, 0.4836], ["O", 0.3831, 0.3897, 0.2312], ["Mg", 0.4236, 0.9108, 0.8874], ["O", 0.0258, 0.3543, 0.9236], ["O", 0.7406, 0.8023, 0.8443], ["Mg", 0.6145, 0.7661, 0.7325], ["Mg", 0.4711, 0.0135, 0.3777], ["O", 0.3528, 0.0864, 0.6319], ["O", 0.8046, 0.9225, 0.2557], ["O", 0.7539, 0.4976, 0.7168], ["O", 0.1665, 0.2487, 0.6579], ["O", 0.1219, 0.5289, 0.1877], ["O", 0.0716, 0.0155, 0.3081], ["O", 0.7395, 0.3699, 0.9373], ["O", 0.9039, 0.7019, 0.6984], ["O", 0.7959, 0.7387, 0.0775], ["O", 0.3561, 0.658, 0.189], ["Hf", 0.7339, 0.079, 0.307], ["Hf", 0.7068, 0.6256, 0.182], ["O", 0.043, 0.6963, 0.028], ["O", 0.295, 0.4884, 0.7037], ["O", 0.5709, 0.6435, 0.0709], ["O", 0.4936, 0.8946, 0.7215], ["Hf", 0.1758, 0.3849, 0.7913], ["O", 0.3703, 0.6234, 0.4542], ["Hf", 0.2392, 0.9956, 0.2286], ["Hf", 0.2094, 0.1161, 0.5226], ["Mg", 0.2332, 0.1188, 0.7893], ["Hf", 0.8131, 0.6086, 0.5931], ["O", 0.6222, 0.4498, 0.1894], ["O", 0.5906, 0.7371, 0.2978], ["O", 0.831, 0.1241, 0.4446], ["O", 0.2305, 0.8185, 0.3066], ["Hf", 0.8816, 0.3902, 0.8037], ["O", 0.0921, 0.0815, 0.8981], ["O", 0.7992, 0.6463, 0.3419], ["Mg", 0.1544, 0.1928, 0.031], ["Hf", 0.3518, 0.6157, 0.8404], ["O", 0.5223, 0.627, 0.7901]]}, "run_times": ["r²SCAN and HSE06 on the channel's crystal in our DFT code (4 atoms): 11 s on 16 vCPUs (Intel Xeon).", "melt, quench and vibrations of the glass with PET-MAD, 6 runs (104 atoms): 1,534 to 2,556 s each on 4 vCPUs (AMD EPYC).", "r²SCAN relaxation of the glass in our DFT code, 6 runs (104 atoms): 89 to 651 s each on 16 vCPUs (AMD EPYC, Intel Xeon).", "levels of the glass in our DFT code, once with HSE06 and twice with dielectric-dependent PBE0, 6 runs (104 atoms): 507 to 1,567 s each on 16 vCPUs (AMD EPYC, Intel Xeon).", "melt and quench of the insulator on the channel with PET-MAD, 10 runs (294 atoms): 1,139 to 3,382 s each on 16 vCPUs (AMD EPYC).", "r²SCAN relaxation of the stack in our DFT code, 10 runs (384 atoms): 464 to 946 s each on 16 vCPUs (AMD EPYC, Intel Xeon)."]}